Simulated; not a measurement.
{"formula": "InGa6Sn", "space_group": "Amm2", "property": "optical response and colour of a metal", "method": {"name": "r²SCAN", "program": "dft", "known_error": "In our tests on 21 metals, its reflectance near 633 nm missed the measured one by 4 percentage points in the median, but by 19 to 28 in copper, TiN and AuAl₂, and in an earlier test by 38 in VN."}, "notes": ["The spectrum is that of independent particles, without local fields or spin–orbit coupling. The free electrons' damping isn't calculated, but taken as 0.1 eV. The transitions between bands are smeared by 0.1 eV, and their lifetimes, which would smooth peaks and dips, are left out.", "A reflectance is a flat surface's at normal incidence, and the colour is that of its mirror reflection in daylight. They and ε are means over polarisations. The film is free-standing and has that mean ε, and the sunlight is AM1.5G. The sphere is far smaller than the wavelength, and a value for a range is a mean over photon energy.", "The lowest plasmon is taken as the first energy at which ε₁ rises through zero with an ε₂ under 2, or under 5 if that zero is sharp. The strongest peak of energy loss can lie far higher. Over 8 eV ε₁ often grazes zero, so the plasmon can be many eV wide, and another zero could have counted. Its energy hasn't been tested against measurement.", "The remaining notes are on the crystal's structure and ground state.", "r²SCAN puts grey tin, the reference for Sn, about 0.1 eV per atom too far below white tin, the metal (against the real difference in Mehl et al., arXiv:2010.07168). So a metal's formation energy can be about 0.1 eV too high for each Sn atom, as our fit to measured intermetallics also finds, with a wide scatter. That changes its energy above the hull only where elemental Sn is a competing phase."], "caution": "The crystal's structure or ground state is in some doubt; see the notes after the results.", "values": {"unscreened_plasma_energy_of_free_electrons_eV": 8.78, "least_unscreened_plasma_energy_over_polarisations_eV": 8.57, "polarisation_of_plasmon_and_onset": "none, as they are those of the mean ε", "lowest_plasmon_eV": 13.28, "interband_onset_eV": null, "reflectance_percent": {"450 nm": 87, "550 nm": 84, "633 nm": 84, "650 nm": 84}, "permittivity_at_633_nm": {"ε1": -38, "ε2": 26}, "interband_ε2": {"0.5 eV": 177, "0.75 eV": 120, "1 eV": 65, "1.25 eV": 48, "1.5 eV": 36, "2 eV": 25, "3 eV": 7.8, "5 eV": 1.8}, "plasmonic_quality_−ε1/ε2_at_633_nm": 1.4, "colour_CIELAB": {"L*": 94, "a*": 0, "b*": -2, "C*": 2}, "sunlight_absorbed_by_an_opaque_piece_percent": 13, "daylight_through_a_10_nm_film_percent": 10, "width_of_hyperbolic_range_eV": 0.0, "absorption_of_a_small_sphere_in_water_um2_per_um3": {"400 to 700 nm": 4.4, "700 to 1350 nm": 1.1}, "mean_interband_ε2_from_800_to_2500_nm": 82}, "structure": {"cell": {"a": 5.44, "b": 6.717, "c": 9.041}, "sites": [["In", "2a", 0, 0, 0], ["Ga", "2a", 0, 0, 0.4276], ["Ga", "2b", 0.5, 0, 0.8293], ["Ga", "4d", 0, 0.1955, 0.7125], ["Ga", "4e", 0.5, 0.303, 0.6268], ["Sn", "2b", 0.5, 0, 0.4131]], "relaxed_in": "r²SCAN", "starting_structure": "a calculated one from the Alexandria database"}, "ground_state": {"method": "r²SCAN", "program": "dft", "energy_above_hull_meV_per_atom": 132, "magnetic_order": "none"}, "notes_on_the_results": {"notes": ["The free electrons' plasma energy is 8.78 eV (8.6 along a, 8.6 along b and 9.1 along c). With the transitions between bands, the lowest plasmon lies at 13.28 eV, where the mean ε₁ rises through zero and ε₂, with the free electrons' part, is 0.12.", "The mean ε₂ of the transitions between bands is already over 1 at 0.3 eV, the lowest energy that is looked at, so no onset is given. A clear window, in which it stays under 1 just above the plasmon, is looked for only where the plasmon lies under 5 eV.", "At 633 nm, depending on the polarisation, it reflects 83% along a, 82% along b and 86% along c, a contrast of 3 points by the unrounded values.", "The absorption of a small sphere of it in water has no strong, clear peak between 0.5 and 5 eV, but rises to 55 μm² per μm³ by 5 eV. The sphere's plasmon needs ε₁ near −3.5 and a small ε₂.", "The remaining notes are on the crystal's structure and ground state.", "The crystal's relaxation moved far from the starting structure."]}, "run_times": {"this_property": ["r²SCAN single point with independent-particle optics (8 atoms, 360 k-points, 180-point k-mesh for the optics, 103 bands, k·p interpolation between the k-points): 1.9 min on 4 vCPUs (AMD EPYC)."]}}